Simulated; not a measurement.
{"formula": "Ca2IrPdSn4", "space_group": "Amm2", "property": "relaxed structure and formation energy", "method": {"name": "r²SCAN", "program": "dft", "known_error": "On alloys and other crystals with few anions or none in our tests, it missed measured formation enthalpies by 0.05 eV per atom and volumes by 1.5% on average. Its competing phases and elements may have used one too. Put on one zero, their energies agreed within 0.13 meV per atom in nine of ten, but about one magnetic run in fifty ended in another state."}, "notes": ["A learned potential took the relaxation's first steps, and DFT finished it. No distortion of lower symmetry was looked for, except any that an order of spins or orbitals brings, so the crystal may be unstable against one.", "The values with spin–orbit coupling rest on a further run, with no atom moved. All the others leave it out.", "The hull is built from a list of measured and predicted phases of these elements, in the same method. Most of those were relaxed by a learned potential and then loosely by DFT, which in a few left the potential's cell as it was.", "In our tests the cohesive energies of 22 transition metals missed by 0.4 eV per atom on average, and a compound carries its elements' errors in proportion.", "The states at the Fermi level are averaged over about 0.1 eV.", "A label such as Ca1 counts that element's sites, in the structure's order.", "Our list of phases has no other structure of this formula, so none was compared.", "r²SCAN puts grey tin, the reference for Sn, about 0.1 eV per atom too far below white tin, the metal (against the real difference in Mehl et al., arXiv:2010.07168). So a metal's formation energy can be about 0.1 eV too high for each Sn atom, as our fit to measured intermetallics also finds, with a wide scatter. That changes its energy above the hull only where elemental Sn is a competing phase."], "values": {"formation_energy_eV_per_atom": -0.647, "energy_above_hull_meV_per_atom": 9, "cohesive_energy_eV_per_atom": 4.2, "band_gap_eV": 0.0, "states_at_fermi_level_per_eV_per_atom": 0.37, "unenhanced_sommerfeld_coefficient_mJ_per_K2_per_mol_of_atoms": 0.86, "density_g_per_cm3": 7.81, "volume_Å3_per_atom": 22.69, "magnetic_order": "none", "formation_energy_with_spin_orbit_eV_per_atom": -0.64, "band_gap_with_spin_orbit_eV": 0.0, "states_at_fermi_level_with_spin_orbit_per_eV_per_atom": 0.36, "dimensions_of_bonding": 3, "is_polar": true, "nearest_neighbours_Å": {"Ir–Sn": 2.75, "Pd–Sn": 2.77, "Ca–Pd": 3.03, "Ca–Ir": 3.04}, "neighbours": {"Ca1": "3 Ir (1 at 3.04 and 2 at 3.29 Å) and 10 Sn (4 at 3.22, 2 at 3.50 and 4 at 3.55 Å)", "Ca2": "3 Pd (1 at 3.03 and 2 at 3.29 Å) and 10 Sn (4 at 3.25, 2 at 3.54 and 4 at 3.55 Å)", "Ir": "6 Sn at 2.75 Å and 3 Ca (1 at 3.04 and 2 at 3.29 Å)", "Pd": "6 Sn (2 at 2.77 and 4 at 2.78 Å) and 3 Ca (1 at 3.03 and 2 at 3.29 Å)", "Sn1": "2 Ir at 2.75 Å, 1 Pd at 2.77 Å, 4 Sn (1 at 3.04, 1 at 3.24 and 2 at 3.27 Å) and 5 Ca (2 at 3.25, 1 at 3.50 and 2 at 3.55 Å)", "Sn2": "1 Ir at 2.75 Å, 2 Pd at 2.78 Å, 4 Sn (1 at 3.12, 1 at 3.24 and 2 at 3.27 Å) and 5 Ca (2 at 3.22, 1 at 3.54 and 2 at 3.55 Å)"}, "lowest_mixture_of_other_formulas": [{"formula": "CaIrSn2", "space_group": "Cmcm", "share_of_atoms": 0.5, "formation_energy_eV_per_atom": -0.629, "structure_is_from": "the Materials Project"}, {"formula": "CaPdSn2", "space_group": "Cmcm", "share_of_atoms": 0.5, "formation_energy_eV_per_atom": -0.685, "structure_is_from": "the Materials Project"}], "energy_above_that_mixture_meV_per_atom": 9}, "structure": {"cell": {"a": 7.554, "b": 4.374, "c": 10.986}, "sites": [["Ca", "2a", 0, 0, 0], ["Ca", "2b", 0.5, 0, 0.1355], ["Ir", "2a", 0, 0, 0.2764], ["Pd", "2b", 0.5, 0, 0.8592], ["Sn", "4c", 0.2015, 0, 0.7129], ["Sn", "4c", 0.2936, 0, 0.4248]], "relaxed_in": "r²SCAN", "before_relaxation": {"source": "a calculated one from the Open Quantum Materials Database", "space_group": "Amm2", "cell": {"a": 7.673, "b": 4.383, "c": 11.015}, "sites": [["Ca", "2a", 0, 0, 0], ["Ca", "2b", 0.5, 0, 0.1351], ["Ir", "2a", 0, 0, 0.2775], ["Pd", "2b", 0.5, 0, 0.8572], ["Sn", "4c", 0.2012, 0, 0.712], ["Sn", "4c", 0.2929, 0, 0.4252]]}}, "notes_on_the_results": {"notes": ["The formation energy is relative to fcc Ca, fcc Ir, fcc Pd (ferromagnetic in r²SCAN, unlike the real metal; the moments lower that metal by about 10 meV per Pd atom) and grey Sn.", "No lower state came from starting with parallel or opposed spins."]}, "run_times": {"relaxation_and_ground_state": ["The learned potential PET-MAD, first guess at the structure, which DFT may not use (8 atoms): 15 s on 4 vCPUs (Intel Xeon).", "r²SCAN single point, 5 runs (8 atoms): from 13 s (192 k-points, light settings) to 38 s (540 k-points) on 4 vCPUs (AMD EPYC), summing to 2.0 min.", "r²SCAN single point, 4 runs (16 atoms, 96 k-points, spin-polarised, light settings): 21 to 32 s each on 16 vCPUs (AMD EPYC), summing to 1.8 min.", "r²SCAN relaxation, 2 runs (8 atoms, 5 steps): 14 s (240 k-points) and 23 s (540 k-points) on 16 vCPUs (AMD EPYC).", "r²SCAN single point with band energies (8 atoms, 240 k-points, bands at 244 k-points): 27 s on 16 vCPUs (AMD EPYC).", "r²SCAN single point with density of states (8 atoms, 108 k-points, 864-point k-mesh for the density of states): 41 s on 4 vCPUs (AMD EPYC).", "r²SCAN+SOC single point with density of states (8 atoms, 108 k-points, 864-point k-mesh for the density of states): 47 s on 16 vCPUs (AMD EPYC).", "Together these used 70 vCPU-minutes."]}}